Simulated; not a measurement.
{"series": "cyclo[C(CH2CH3)(SiI)CHCHCHCH]*, on the clean faces of conductors", "what_changes": "the face", "about": "These values are gathered from the members' own records, and the series may have further members that aren't given here. A pair of members is compared in the methods that have both. The methods disagree on it if two put it in opposite orders, each by more than any stated margin, and it's otherwise too close to tell if one is within that margin. Signs are counted likewise. A percentage is null where the mean size is within the margin. Agreement between methods doesn't show that they're right.", "quantities": [{"quantity": "the energy of 7 CH4(g) + SiH4(g) + HI(g) → cyclo[C(CH2CH3)(SiI)CHCHCHCH]* + 12 H2(g), in eV", "methods_and_checks": ["Plane-wave PAW DFT. rev-vdW-DF2 made the structures and vibrations, from starts that learned potentials proposed, and r²SCAN+rVV10, optB88-vdW and RPBE are single points on those structures. optB88-vdW is close kin to rev-vdW-DF2, so their agreement shows little, and RPBE has no dispersion, so it binds large fragments too weakly. A star marks what is adsorbed. Each fragment is alone in its cell on a clean face, where a film that grows is crowded and rough. Energies are electronic, with no zero-point energy unless they say so. Against 9 binding energies of H, O and small molecules on Ru, Rh and Ir, derived from measurements, the mean absolute error was 0.33 eV (29% of the mean size) in rev-vdW-DF2, 0.49 (43%) in r²SCAN+rVV10, 0.33 (29%) in optB88-vdW and 0.29 (25%) in RPBE. In rev-vdW-DF2, all of them were too strong. RPBE's error is mostly that of NH₃ and two alkanes, which it binds too weakly or not at all. In rev-vdW-DF2, 7 differences between them of over 0.2 eV (0.61 on average) were 25% off, and 100% had the right sign. So rev-vdW-DF2 missed our pass mark (0.2 eV and 25%, with differences under 50% off and 85% right in sign). Trends between faces are barely tested. No measured case had a halogen, a precursor or a large ligand, or was on Mo or a compound."], "members": [{"member": "CoSi₂(110)", "rev-vdW-DF2": 4.58, "r²SCAN+rVV10": 5.29, "optB88-vdW": 4.55, "RPBE": 7.39}, {"member": "CoSi₂(111)", "rev-vdW-DF2": 4.98, "r²SCAN+rVV10": 5.62, "optB88-vdW": 4.99, "RPBE": 7.79}, {"member": "CsCl-type RuSi(110)", "rev-vdW-DF2": 4.35, "r²SCAN+rVV10": 5.19, "optB88-vdW": 4.53, "RPBE": 7.41}, {"member": "NiSi(010)", "note": "In DFT 1 of its 5 starts didn't stay whole, and the lowest of those became cyclo[C(CH2CH3)(Si)CHCHCHCH]* + I*, so this minimum may be a high and short-lived one, whose energy is no guide to how strongly the face binds it.", "rev-vdW-DF2": 3.7, "r²SCAN+rVV10": 4.2, "optB88-vdW": 3.78, "RPBE": 6.69}, {"member": "NiSi(111)", "rev-vdW-DF2": 4.17, "r²SCAN+rVV10": 4.82, "optB88-vdW": 4.27, "RPBE": 7.1}, {"member": "NiSi₂(111)", "rev-vdW-DF2": 4.91, "r²SCAN+rVV10": 5.71, "optB88-vdW": 4.85, "RPBE": 7.64}, {"member": "δ-Ni₂Si(100)", "rev-vdW-DF2": 3.64, "r²SCAN+rVV10": 4.27, "optB88-vdW": 3.87, "RPBE": 6.68}], "agreement": {"margin": 0.05, "all methods but RPBE": {"on_each_member's_sign": {"agree": 7, "disagree": 0}, "on_each_pair's_order": {"agree": 18, "disagree": 2, "too_close_to_tell": 1}}, "all methods": {"on_each_member's_sign": {"agree": 7, "disagree": 0}, "on_each_pair's_order": {"agree": 18, "disagree": 2, "too_close_to_tell": 1}}, "r²SCAN+rVV10 against rev-vdW-DF2": {"on_each_member's_sign": {"agree": 7, "disagree": 0}, "on_each_pair's_order": {"agree": 19, "disagree": 2}, "mean_difference": 0.681, "mean_absolute_difference_as_percent_of_the_mean_size": 15.7, "mean_absolute_difference_in_changes_between_members_as_percent_of_their_mean_size": 20.9}, "optB88-vdW against rev-vdW-DF2": {"on_each_member's_sign": {"agree": 7, "disagree": 0}, "on_each_pair's_order": {"agree": 19, "disagree": 1, "too_close_to_tell": 1}, "mean_difference": 0.0729, "mean_absolute_difference_as_percent_of_the_mean_size": 2.3, "mean_absolute_difference_in_changes_between_members_as_percent_of_their_mean_size": 20.1}, "RPBE against rev-vdW-DF2": {"on_each_member's_sign": {"agree": 7, "disagree": 0}, "on_each_pair's_order": {"agree": 19, "disagree": 0, "too_close_to_tell": 2}, "mean_difference": 2.91, "mean_absolute_difference_as_percent_of_the_mean_size": 67.2, "mean_absolute_difference_in_changes_between_members_as_percent_of_their_mean_size": 23.8}}}]}